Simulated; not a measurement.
{"formula": "MgZn7Se8", "space_group": "F-43m", "property": "a dopant's or impurity's charge states, levels and formation energy", "of": {"defect": "interstitial As"}, "series": ["Guests between the atoms in MgZn7Se8 (F-43m)", "As between the atoms in different crystals"], "results": {"r²SCAN": {"method": {"name": "r²SCAN supercell at one k-point, searched from several starting structures in PBEsol, corrected for its size, and set against HSE06's band edges, with the energies of the states that are stable or nearly so from a larger supercell of 128 atoms", "program": "VASP 6.6.1 for the supercells and the alignment of the band edges, and our DFT code for the host's permittivities, gap in HSE06 and competing phases, with our own scripts for the search, the relaxations and the size correction", "known_error": "As it's run here, against 10 measured levels of interstitials (all in Si or Ge), this method was 0.08 eV off on average, or 7% of the gap (18% at worst), where guessing mid-gap is 27% off. Any that it didn't find in the gap (2) count as at its edge. That passed our mark. The tests of the method as it's run here weren't blind: the calculation, and our rules for which values count, were refined after results on those cases had been seen, though nothing was fitted to them. Formation energies were checked only for 8 interstitial 3d metals in Si, and were 0.43 eV (16%) from measured ones on average, and mostly too low.", "formation_energies": "They are VASP's, all raised by 0.02 eV, which is our DFT code's difference from it on single points at a charge of +1, each with its own elements. That is because VASP's PAW files here are lighter."}, "values": {"host_band_gap_in_HSE06_eV": 2.5, "stable_charges": [3, 1, 0, -1], "further_charges_may_be_stable": true, "transition_levels": [{"charges": "+3/+1", "above_valence_band_eV": 0.41, "below_conduction_band_eV": 2.08}, {"charges": "+1/0", "above_valence_band_eV": 1.42, "below_conduction_band_eV": 1.08}, {"charges": "0/-1", "above_valence_band_eV": 1.74, "below_conduction_band_eV": 0.75}], "formation_energy_with_fermi_level_at_valence_band_top_eV": {"+3": 1.24, "+2": 1.73, "+1": 2.07, "0": 3.49, "-1": 5.23}, "formation_energy_with_fermi_level_in_mid_gap_eV": 3.32, "growth_for_these_energies": {"favours_the_defect": "most", "chemical_potentials_from_elements_at_0_K_eV": {"As": 0.0}, "in_equilibrium_with": ["elemental As"]}, "unpaired_electrons": {"+3": 0, "+1": 0, "0": 1, "-1": 0}, "capture_of_a_carrier": {"charge_before": 0, "captures": "hole", "zero_phonon_line_eV": 1.42, "relaxation_energy_eV": 0.83, "mean_phonon_energy_meV": null, "huang_rhys_factor": null, "classical_barrier_to_nonradiative_capture_eV": null, "emission_peak_if_radiative_eV": 0.58, "emission_width_at_300_K_eV": null}}, "bader_charges": {"method": "Bader's partition of r²SCAN's density in our DFT code, on VASP's structures and spins, in units of e. They are usually much smaller than formal charges.", "by_the_cell's_charge": {"+3": {"guest": 0.57, "nearest_neighbours": [{"element": "Zn", "count": 1, "mean_charge": 0.84, "in_the_perfect_crystal": 0.84}, {"element": "Se", "count": 3, "mean_charge": -0.72, "in_the_perfect_crystal": -1.04}]}, "+1": {"guest": 0.13, "nearest_neighbours": [{"element": "Zn", "count": 1, "mean_charge": 0.69, "in_the_perfect_crystal": 0.84}, {"element": "Se", "count": 2, "mean_charge": -0.84, "in_the_perfect_crystal": -1.04}]}, "0": {"guest": -0.28, "nearest_neighbours": [{"element": "Zn", "count": 3, "mean_charge": 0.79, "in_the_perfect_crystal": 0.84}, {"element": "Se", "count": 1, "mean_charge": -0.61, "in_the_perfect_crystal": -0.84}]}, "−1": {"guest": -0.47, "nearest_neighbours": [{"element": "Zn", "count": 3, "mean_charge": 0.77, "in_the_perfect_crystal": 0.84}, {"element": "Se", "count": 1, "mean_charge": -0.79, "in_the_perfect_crystal": -0.84}]}}}, "second_code": {"method": "Our DFT code repeated the stable states in r²SCAN as single points on VASP's structures and spins, with its own PAW files and its own energies of the elements. It then searched each for a lower electronic state, with the spin free and the atoms held. The structures, the band edges, any change in a larger supercell and any hydrogen-like estimate are taken from the first calculation, so those aren't checked.", "levels_above_valence_band": {"(+3/+1)": {"VASP_eV": 0.41, "dft_eV": 0.43, "difference_as_percent_of_the_gap": 0.5}, "(+1/0)": {"VASP_eV": 1.42, "dft_eV": 1.43, "difference_as_percent_of_the_gap": 0.7}, "(0/−1)": {"VASP_eV": 1.74, "dft_eV": 1.74, "difference_as_percent_of_the_gap": -0.1}}, "formation_energy_from_the_elements_in_mid_gap": {"VASP_eV": 3.3, "dft_eV": 3.32, "difference_as_percent": 0.5}, "search_by_charge": {"+3": "It found no state more than 0.05 eV lower.", "+1": "It found no state more than 0.05 eV lower.", "0": "It found no state more than 0.05 eV lower.", "−1": "It found no state more than 0.05 eV lower."}}, "g0w0": {"method": "Our DFT code ran G₀W₀ from r²SCAN, without spin–orbit coupling, on the host's own cell, with a k-mesh of 2×2×2, and on the defect's closed shells, with the supercell's 64 sites and one k-point. A closed shell's quasiparticle gives the level with the atoms held, and our own code corrects that for the cell's size, taking its charge as a point. VASP's energy of the relaxation that follows is added where an electron leaves, and subtracted where one arrives. A level that takes several electrons at once is the mean of its steps. These levels weren't converged in the cell's size or checked against measurements, and a d or f level can depend strongly on the functional from which G₀W₀ starts.", "host's_gap_eV": 2.88, "levels": {"(+3/+1)": {"r²SCAN's_level_as_percent_of_HSE06's_gap": 17, "G₀W₀'s_level_above_its_valence_band_eV": 0.61, "as_percent_of_its_gap": 21, "steps": [{"from_charge": 3, "to_charge": 2, "G₀W₀'s_level_with_the_atoms_held_eV": 1.67, "r²SCAN's_relaxation_energy_eV": 0.85, "doubt": "Relaxed from its copy nearest the initial structure, the final state lies 0.08 eV higher in this supercell, so the relaxation energy is unsure by at least that difference.", "change_in_a_larger_supercell_eV": -0.06}, {"from_charge": 1, "to_charge": 2, "G₀W₀'s_level_with_the_atoms_held_eV": 0.17, "r²SCAN's_relaxation_energy_eV": 0.31, "change_in_a_larger_supercell_eV": -0.02}]}, "(+1/0)": {"r²SCAN's_level_as_percent_of_HSE06's_gap": 57, "G₀W₀'s_level_above_its_valence_band_eV": 1.78, "as_percent_of_its_gap": 62, "steps": [{"from_charge": 1, "to_charge": 0, "G₀W₀'s_level_with_the_atoms_held_eV": 3.12, "r²SCAN's_relaxation_energy_eV": 1.35, "change_in_a_larger_supercell_eV": 0.01}]}, "(0/−1)": {"r²SCAN's_level_as_percent_of_HSE06's_gap": 70, "G₀W₀'s_level_above_its_valence_band_eV": 1.97, "as_percent_of_its_gap": 68, "steps": [{"from_charge": -1, "to_charge": 0, "G₀W₀'s_level_with_the_atoms_held_eV": 1.27, "r²SCAN's_relaxation_energy_eV": 0.49, "change_in_a_larger_supercell_eV": 0.2}]}}}}, "HSE06": {"method": {"name": "HSE06 supercell at one k-point, with the atoms relaxed from where r²SCAN left them after a search in PBEsol, and corrected for its size, with r²SCAN's changes of energy in a larger supercell of 128 atoms", "program": "Our DFT code, after the semilocal runs in VASP 6.6.1, with our own scripts for the search, the relaxations and the size correction", "known_error": "As it's run here, against 9 measured levels of interstitials (all in Si or Ge), this method was 0.13 eV off on average, or 12% of the gap (28% at worst), where guessing mid-gap is 26% off. Any that it didn't find in the gap (2) count as at its edge. That missed our pass mark, since it lacked over a fifth of the levels. It gave no value for 1 more. The tests of the method as it's run here weren't blind: the calculation, and our rules for which values count, were refined after results on those cases had been seen, though nothing was fitted to them."}, "values": {"host_band_gap_eV": 2.5, "stable_charges": [3, 1, 0, -1], "further_charges_may_be_stable": true, "transition_levels": [{"charges": "+3/+1", "above_valence_band_eV": 0.49, "below_conduction_band_eV": 2.01}, {"charges": "+1/0", "above_valence_band_eV": 1.53, "below_conduction_band_eV": 0.97}, {"charges": "0/-1", "above_valence_band_eV": 1.74, "below_conduction_band_eV": 0.75}], "capture_of_a_carrier": {"charge_before": 0, "captures": "hole", "zero_phonon_line_eV": 1.53, "relaxation_energy_eV": 0.98, "mean_phonon_energy_meV": null, "huang_rhys_factor": null, "classical_barrier_to_nonradiative_capture_eV": null, "emission_peak_if_radiative_eV": 0.55, "emission_width_at_300_K_eV": null}}}, "DD-RSH-CAM": {"method": {"name": "DD-RSH-CAM supercell at one k-point, with the atoms relaxed from where r²SCAN left them after a search in PBEsol, and corrected for its size, with r²SCAN's changes of energy in a larger supercell of 128 atoms", "program": "Our DFT code, after the semilocal runs in VASP 6.6.1, with our own scripts for the search, the relaxations and the size correction", "known_error": "As it's run here, against 9 measured levels of interstitials (all in Si or Ge), this method was 0.23 eV off on average, or 20% of the gap (54% at worst), and mostly too high, where guessing mid-gap is 26% off. Any that it didn't find in the gap (2) count as at its edge. That missed our pass mark, since it lacked over a fifth of the levels. It gave no value for 1 more. The tests of the method as it's run here weren't blind: the calculation, and our rules for which values count, were refined after results on those cases had been seen, though nothing was fitted to them."}, "values": {"host_band_gap_eV": 3.2, "stable_charges": [3, 1, 0, -1], "further_charges_may_be_stable": true, "transition_levels": [{"charges": "+3/+1", "above_valence_band_eV": 0.86, "below_conduction_band_eV": 2.34}, {"charges": "+1/0", "above_valence_band_eV": 1.89, "below_conduction_band_eV": 1.31}, {"charges": "0/-1", "above_valence_band_eV": 2.09, "below_conduction_band_eV": 1.11}], "capture_of_a_carrier": {"charge_before": 0, "captures": "hole", "zero_phonon_line_eV": 1.89, "relaxation_energy_eV": 1.07, "mean_phonon_energy_meV": null, "huang_rhys_factor": null, "classical_barrier_to_nonradiative_capture_eV": null, "emission_peak_if_radiative_eV": 0.82, "emission_width_at_300_K_eV": null}}}}, "agreement": "The functionals r²SCAN, HSE06 and DD-RSH-CAM agree that this defect can turn positive (a donor level) or negative (an acceptor level), and that it is stable at a charge of +3, +1, 0 and −1. A level counts here however deep it is, and needn't dope the crystal. Further charges may be stable in each. Of the levels that can be compared, (+3/+1) differs most: r²SCAN, HSE06 and DD-RSH-CAM put it 16%, 20% and 27% of the way up their gaps, and differ by 11% of the gap. These results aren't independent: the hybrids start from r²SCAN's structures and spins, or from each other's, and try no other charge, and r²SCAN takes HSE06's band edges.", "formation_energy_from_the_elements_in_mid_gap": {"about": "The guest comes from its element at 0 K, and any atom that it replaces returns to its own, so no compound limits their chemical potentials. The Fermi level is in the middle of HSE06's gap, and each method has its own lowest charge there. The elements have r²SCAN's structures and magnetic orders in each method, but for weak moments and moves worth under 0.05 eV, and any change that r²SCAN found in a larger supercell is added in each. Unless it's noted otherwise, the r²SCAN and rev-vdW-DF2 values are VASP's, shifted by our DFT code's difference from it on single points in r²SCAN. The HSE06 value comes from the same code and supercells as its levels, with no dispersion forces. The rev-vdW-DF2 value comes from single points in VASP on r²SCAN's structures and spins, at each charge within 0.5 eV of the lowest in r²SCAN. HSE06's and rev-vdW-DF2's formation energies haven't been checked against measurements.", "r²SCAN": {"program": "VASP, shifted towards our DFT code", "charge": 1, "energy_eV": 3.32}, "HSE06": {"program": "our DFT code", "charge": 1, "energy_eV": 3.39, "by_charge_with_fermi_level_at_valence_band_top_eV": {"+3": 1.17, "+1": 2.14, "0": 3.67, "−1": 5.41}}, "rev-vdW-DF2": {"program": "VASP, shifted towards our DFT code", "charge": 1, "energy_eV": 3.14}, "agreement": {"on_the_sign": "they agree", "spread_eV": 0.25, "spread_as_percent_of_the_mean_size": 8}}, "explaining_quantities": {"about": "These are for the first supercell, and the charges that came out stable, except those whose energy is only an estimate. Each functional relaxes from the last one's structure, and stops once it's predicted to gain under 8 meV more (16 in r²SCAN, after its first step), so distances may be a few hundredths of an Å off its own minimum, or still the last one's. One k-point can split bonds that should be equal, by as much as 6% for a soft centre in a narrow gap, and so a splitting of that size doesn't show a real distortion. A guest's move off its site may be false too. Orbitals are Kohn–Sham ones at the supercell's one k-point, which misses the band edges, and count from that functional's own valence-band top with no correction for the cell's charge, so they aren't transition levels. The nearest atoms needn't all be bonded.", "host_band_edges_on_r²SCAN's_structure_with_the_mean_potentials_aligned": {"r²SCAN": {"valence_band_top_eV": 0.0, "conduction_band_bottom_eV": 1.95}, "HSE06": {"valence_band_top_eV": -0.34, "conduction_band_bottom_eV": 2.16}}, "host_static_permittivity_in_r²SCAN_principal_values": [9.2, 9.2, 9.2], "r²SCAN": {"moments_and_shares": "within VASP's atomic spheres", "by_charge": {"+3": {"nearest_atoms_Å": {"Se": [2.41, 2.5, 2.53], "Zn": [2.91]}, "largest_move_of_a_host_atom_Å": 2.14, "the_cell's_moment_μB": 0, "highest_filled_orbital": {"eV": -0.2, "percent_on_the_guest": 0}, "lowest_empty_orbital": {"eV": 1.62, "percent_on_the_guest": 38}}, "+1": {"nearest_atoms_Å": {"Zn": [2.3, 3.17], "Se": [2.44, 2.44]}, "largest_move_of_a_host_atom_Å": 1.12, "the_cell's_moment_μB": 0, "highest_filled_orbital": {"eV": 0.41, "percent_on_the_guest": 29}, "lowest_empty_orbital": {"eV": 2.36, "percent_on_the_guest": 40}}, "0": {"nearest_atoms_Å": {"Se": [2.31], "Zn": [2.38, 2.44, 2.67]}, "largest_move_of_a_host_atom_Å": 1.52, "the_cell's_moment_μB": 1, "moment_on_the_guest_μB": 0.24, "highest_filled_orbital": {"eV": 0.61, "percent_on_the_guest": 28}, "lowest_empty_orbital": {"eV": 1.34, "percent_on_the_guest": 32}}, "-1": {"nearest_atoms_Å": {"Se": [2.35], "Zn": [2.36, 2.4, 2.41]}, "largest_move_of_a_host_atom_Å": 1.71, "the_cell's_moment_μB": 0, "highest_filled_orbital": {"eV": 0.84, "percent_on_the_guest": 18}, "lowest_empty_orbital": {"eV": 2.84, "percent_on_the_guest": 1}}}}, "HSE06": {"moments_and_shares": "Hirshfeld's and Voronoi's, in our DFT code", "by_charge": {"+3": {"nearest_atoms_Å": {"Se": [2.4, 2.47, 2.49], "Zn": [2.93]}, "largest_move_of_a_host_atom_Å": 2.15, "the_cell's_moment_μB": 0, "highest_filled_orbital": {"eV": -0.21, "percent_on_the_guest": 0}, "lowest_empty_orbital": {"eV": 2.34, "percent_on_the_guest": 33}}, "+1": {"nearest_atoms_Å": {"Zn": [2.33, 3.16], "Se": [2.43, 2.43]}, "largest_move_of_a_host_atom_Å": 1.13, "the_cell's_moment_μB": 0, "highest_filled_orbital": {"eV": 0.46, "percent_on_the_guest": 30}, "lowest_empty_orbital": {"eV": 3.04, "percent_on_the_guest": 33}}, "0": {"nearest_atoms_Å": {"Se": [2.31], "Zn": [2.4, 2.45, 2.74]}, "largest_move_of_a_host_atom_Å": 1.5, "the_cell's_moment_μB": 1, "moment_on_the_guest_μB": 0.44, "highest_filled_orbital": {"eV": 0.71, "percent_on_the_guest": 33}, "lowest_empty_orbital": {"eV": 1.97, "percent_on_the_guest": 38}}, "-1": {"nearest_atoms_Å": {"Se": [2.35], "Zn": [2.37, 2.4, 2.41]}, "largest_move_of_a_host_atom_Å": 1.72, "the_cell's_moment_μB": 0, "highest_filled_orbital": {"eV": 0.9, "percent_on_the_guest": 20}, "lowest_empty_orbital": {"eV": 3.41, "percent_on_the_guest": 1}}}}, "DD-RSH-CAM": {"moments_and_shares": "Hirshfeld's and Voronoi's, in our DFT code", "by_charge": {"+3": {"nearest_atoms_Å": {"Se": [2.38, 2.46, 2.47], "Zn": [2.94]}, "largest_move_of_a_host_atom_Å": 2.16, "the_cell's_moment_μB": 0, "highest_filled_orbital": {"eV": -0.21, "percent_on_the_guest": 0}, "lowest_empty_orbital": {"eV": 2.91, "percent_on_the_guest": 32}}, "+1": {"nearest_atoms_Å": {"Zn": [2.35, 3.15], "Se": [2.42, 2.42]}, "largest_move_of_a_host_atom_Å": 1.15, "the_cell's_moment_μB": 0, "highest_filled_orbital": {"eV": 0.57, "percent_on_the_guest": 31}, "lowest_empty_orbital": {"eV": 3.61, "percent_on_the_guest": 34}}, "0": {"nearest_atoms_Å": {"Se": [2.31], "Zn": [2.41, 2.46, 2.76]}, "largest_move_of_a_host_atom_Å": 1.49, "the_cell's_moment_μB": 1, "moment_on_the_guest_μB": 0.47, "highest_filled_orbital": {"eV": 0.8, "percent_on_the_guest": 34}, "lowest_empty_orbital": {"eV": 2.55, "percent_on_the_guest": 40}}, "-1": {"nearest_atoms_Å": {"Se": [2.35], "Zn": [2.38, 2.42, 2.42]}, "largest_move_of_a_host_atom_Å": 1.71, "the_cell's_moment_μB": 0, "highest_filled_orbital": {"eV": 1.03, "percent_on_the_guest": 22}, "lowest_empty_orbital": {"eV": 4.08, "percent_on_the_guest": 1}}}}}, "structure": {"host": {"relaxed_in": "r²SCAN", "relaxed_by": "our DFT code", "cell": {"a": 11.404}, "sites": [["Mg", "4a", 0, 0, 0], ["Zn", "4b", 0.5, 0.5, 0.5], ["Zn", "24g", 0.0001, 0.25, 0.25], ["Se", "16e", 0.128, 0.128, 0.128], ["Se", "16e", 0.6251, 0.6251, 0.6251]], "starting_structure": "an ordered model of a disordered alloy, made by putting other elements into a structure from the Materials Project or the Crystallography Open Database and relaxing it with the learned potential PET-OMat"}, "defect_in_r²SCAN": {"supercell_vectors_Å": [[0.0, 11.404, 0.0], [-11.404, 0.0, 0.0], [0.0, 0.0, 11.404]], "the_16_nearest_atoms_from_the_guest_by_charge_Å": {"+3": [["Se", 2.33, 0.43, 0.42], ["Se", -0.55, -2.41, 0.39], ["Se", -0.56, 0.41, -2.43], ["Zn", 0.93, 1.95, 1.95], ["Zn", -2.12, 1.95, -0.98], ["Zn", -2.12, -0.98, 1.95], ["Mg", -0.29, -2.27, -2.29], ["Se", -0.53, 0.41, 3.27], ["Se", -0.53, 3.28, 0.4], ["Se", -3.43, 0.42, 0.42], ["Se", 2.26, -2.42, -2.43], ["Zn", 3.75, 1.89, -1.13], ["Zn", 3.76, -1.13, 1.88], ["Zn", 0.98, 1.88, -3.9], ["Zn", 0.99, -3.9, 1.88], ["Se", 2.3, -2.44, 3.31]], "+1": [["Zn", -2.09, -0.68, 0.68], ["Se", 0.85, 0.83, 2.13], ["Se", 0.83, -2.14, -0.83], ["Zn", -0.96, 2.12, -2.15], ["Se", -2.87, 0.95, -0.97], ["Zn", 2.07, -0.62, -2.35], ["Zn", 2.09, 2.35, 0.6], ["Se", 3.37, 0.78, -0.79], ["Se", 0.46, 3.62, -0.76], ["Se", 0.46, 0.75, -3.64], ["Se", -2.69, -2.26, 2.24], ["Mg", -0.95, 2.16, 3.44], ["Mg", -0.95, -3.46, -2.18], ["Zn", 2.01, -3.61, 0.77], ["Zn", 2.01, -0.78, 3.61], ["Se", 3.36, -2.08, 2.07]], "0": [["Se", 1.94, -0.1, 1.24], ["Zn", -0.83, -1.95, -1.08], ["Zn", -0.97, 1.22, 1.88], ["Zn", 2.18, 1.17, -1.02], ["Se", -2.32, -0.41, -2.36], ["Se", 0.67, 2.56, -2.36], ["Se", -2.37, 2.63, 0.46], ["Se", -2.23, -3.21, 0.46], ["Zn", -3.68, 1.06, -0.93], ["Zn", 2.46, -2.2, 2.2], ["Mg", -0.79, 1.03, -3.77], ["Se", -2.19, -0.37, 3.32], ["Zn", -0.82, 3.92, -0.94], ["Se", 0.69, -3.29, -2.4], ["Se", 0.65, 2.46, 3.32], ["Se", 3.52, -0.39, -2.38]], "-1": [["Se", 1.73, -0.2, 1.58], ["Zn", -0.97, -1.95, -0.89], ["Zn", -1.12, 1.08, 1.83], ["Zn", 1.75, 1.21, -1.12], ["Se", -2.48, -0.45, -2.26], ["Se", 0.37, 2.66, -2.5], ["Se", -2.59, 2.56, 0.49], ["Zn", 2.23, -2.26, 2.41], ["Se", 3.25, -0.41, -2.33], ["Mg", -1.05, 1.0, -3.76], ["Se", 0.44, -3.34, -2.33], ["Zn", -1.07, 3.87, -0.93], ["Se", -2.49, -3.27, 0.5], ["Zn", -3.92, 1.01, -0.88], ["Se", 3.22, 2.59, 0.35], ["Se", -2.42, -0.42, 3.35]]}}}, "notes": {"on all the methods": ["Charges from +3 to −3 were calculated, in a supercell of 64 atoms whose images lie 11.4 Å apart. There, at one mean-value k-point, away from Γ, VASP relaxed 200 defect structures with PBEsol, and then, with r²SCAN, the best at each charge that the defect held. A relaxation stops, often at its first step in the second functional, once it is predicted to gain under 4 meV more in the first or 8 meV in the second (16 after its first step), and that gain is counted. One that runs out of steps may have up to 50 meV left. The size correction (after Kumagai and Oba) uses a static permittivity of 9.2. Of the structures in PBEsol, 120 began from random places, at charges of +3, +2, +1, 0 and −1. An earlier best structure at each such charge was also relaxed further in PBEsol, towards a tolerance of 0.2 meV. Where PBEsol left other forms near the best there, the lowest few were relaxed in r²SCAN too. Last, eleven in PBEsol began from the best structure of a nearby charge. That stage found no clearly lower state that is counted. Since the first supercell's size can decide between close structures, nine more of them, at charges of +3, +2, +1, 0 and −1, were relaxed in r²SCAN in a larger one too. No clearly lower state came of that.", "Only its likeliest places and some random ones were calculated, so a lower one may have been missed.", "A guest that takes a host atom's site, and leaves that atom between the others, can count as this defect too, but the search often misses such forms. The values aren't compared with those of the two as separate defects, which may cost less.", "At a charge of +3 it has pushed one Mg so far that it may have taken that atom's site, and left that atom as the interstitial. The two may then cost less apart.", "Only the nearest neighbours are listed, so longer bonds may be left out.", "Every value leaves out spin–orbit coupling, which in r²SCAN narrows the host's gap by 0.12 eV (6%).", "The host was relaxed with its symmetry kept. On a coarser k-mesh that both codes took, VASP's gap with the supercell's PAW files differs from our DFT code's in HSE06 by −0.019 eV (−0.7%), and in DD-RSH-CAM by −0.023 eV (−0.7%).", "DD-RSH-CAM's share of exact exchange comes from the electronic permittivity in r²SCAN, and wasn't made self-consistent. Fitted to the screening in the random-phase approximation on r²SCAN's bands, its inverse range is 1.22 Å⁻¹.", "The search can still miss a lower structure. In 91 settled defects of a random sample, twelve further random starting structures at each charge that they held lowered the least energy at some Fermi level by over 0.1 eV in 11, in r²SCAN's first supercell. The median of those falls was 0.4 eV (17% of the gap), and the largest 1.9 eV. Counting unstable charges too, 27 of 424 states fell by over 0.1 eV. This record's search had one more round than was tested there, and how often that still misses a structure wasn't measured.", "To scale any error here, 0.1 eV is 4% of this crystal's gap in HSE06. The tests and other runs of ours that the methods' notes cite mostly used earlier builds of the programs."], "on r²SCAN": ["Aligned by the mean electrostatic potential, HSE06's valence-band top lies 0.34 eV below r²SCAN's, and its conduction-band bottom 0.20 eV above r²SCAN's, whose gap is 1.95 eV with the supercell's settings. Unless it is said below, a deep level stays put while those edges move, so its depth changes by that edge's shift.", "With r²SCAN, VASP also relaxed the states that are stable or nearly so in a larger supercell, of 128 atoms whose images lie 16.1 Å apart, and corrected them likewise. That changed their energies by +0.14 eV at +3, +0.08 eV at +2, +0.06 eV at +1, +0.06 eV at 0 and +0.27 eV at −1. The results include those changes, while the structures and the relaxation that follows a capture are the first cell's. Any other charge takes the change of the nearest one that was repeated. Counting from the valence-band top, the first cell alone gave (+3/+1) at 0.46 eV; (+1/0) at 1.41 eV; (0/−1) at 1.54 eV. A still larger cell might move (0/−1) by up to as much again, either way.", "The level (+3/+1) takes more than one electron at once, but there the charge +2 lies 0.07 eV higher, so near that a negative U isn't shown.", "At a charge of −1, it has 1 Se at 2.35 Å and 3 Zn at 2.36 to 2.41 Å, and one Se atom has moved 1.7 Å away from it. At a charge of 0, with one unpaired electron and 63% of the atoms' spin on one As and one Se, it has 1 Se at 2.31 Å and 3 Zn at 2.38 to 2.67 Å, and one Se atom has moved 1.5 Å away from it. At a charge of +1, it has 1 Zn at 2.30 Å and 2 Se at 2.44 Å, and one Zn atom has moved 1.1 Å away from it. At a charge of +3, it has 3 Se at 2.41 to 2.53 Å and 1 Zn at 2.91 Å, and one Mg atom has moved 2.1 Å away from it.", "At a charge of 0 the defect can capture a hole from the valence-band top, which frees 1.42 eV. The atoms then rearrange, by 24.0 amu^½ Å in mass-weighted distance, and give 0.83 eV to phonons, so the emission peaks at 0.58 eV. Of that relaxation, 0.06 eV is the correction for the cell's size, mostly for the ions' polarisation beyond it. The motion and its forces are only those within the cell. An atom moves by 1.5 Å or more, even to the nearest copy of the final structure. Any error in HSE06's gap passes into these energies. So this capture's relaxation probably includes a step from one well to another, which one pair of parabolas doesn't describe, and no phonon energy, Huang–Rhys factor, barrier or width is given. With the atoms held, the captured hole's level lies near its band as the supercell's own run has that, which needn't be at the edge from which these energies count. So it may be mixed with that band's states, which would weaken the forces, and the phonons' energy, the Huang–Rhys factor and any emission's width aren't settled. In our tests of an earlier version of this method in GaN, emission peaks were 0.15 to 0.9 eV too low, or 4 to 26% of its gap.", "The search stops at a charge of +3, though the defect may have more electrons to lose. So a level may be missing, and the formation energy too high where the Fermi level is low.", "With the Fermi level at the valence-band top, the formation energy is 13.17 eV at a charge of −3. By these runs that charge is never stable, and in a larger cell the defect may not keep it.", "The size correction reaches 1.7 eV in the first supercell, so the energy at a charge of +3 is less sure. HSE06 often makes so wide a gap too narrow, by a few tenths of an eV or, in the widest, by over 2 eV, so levels may lie further from one edge or both than is given, and one just inside the true gap may be missed. The edges' error also passes into the formation energies of charged states, and of those with a shallow or localised carrier.", "The chemical potentials rest on energies at 0 K in r²SCAN, by our DFT code, of the elements, the host and any competing phases, each relaxed within its symmetry and searched for lower magnetic states in small cells. Those phases were picked from lists of known and predicted crystals by earlier calculations and learned potentials' estimates, so one may have been missed. Unmeasured cells that seem to be only the host with a little of the guest weren't counted."], "on HSE06": ["Our DFT code then relaxed the perfect cell and six of the defect's structures in HSE06, on the same lattice. The perfect cell's atoms hardly moved. The valence-band top and the gap of 2.50 eV are HSE06's by our DFT code for the crystal's own cell, whose atoms were relaxed likewise, but on a k-mesh and with its symmetry kept. That hardly changed the gap.", "At each structure's end our DFT code searched for a lower electronic state, with the net spin free. The atoms were held in that search, so it can miss a state that is lower only once they have moved. For the states that count it found none more than 0.03 eV lower.", "With r²SCAN, VASP also relaxed the states that are stable or nearly so in a larger supercell, of 128 atoms whose images lie 16.1 Å apart, and corrected them likewise. That changed their energies by +0.14 eV at +3, +0.08 eV at +2, +0.06 eV at +1, +0.06 eV at 0 and +0.27 eV at −1. HSE06 wasn't run in that cell, and its energies at those charges are given the same changes. A still larger cell might move a level by up to as much again, either way. Any other charge takes the change of the nearest one that was repeated.", "As the Fermi level rises through the gap, the defect's charge goes from +3 to +1, then 0, then −1. (+3/+1) lies 0.49 eV above the valence-band top and 2.01 eV below the conduction-band bottom. It takes more than one electron at once (negative U), and there the charge +2 lies 0.19 eV higher. (+1/0) lies 1.53 eV above the valence-band top and 0.97 eV below the conduction-band bottom. (0/−1) lies 1.74 eV above the valence-band top and 0.75 eV below the conduction-band bottom.", "Counting from the valence-band top, the study from r²SCAN's energies, in the same gap, has (+3/+1) at 0.42 eV; (+1/0) at 1.42 eV; (0/−1) at 1.74 eV.", "At a charge of −1, it has 1 Se at 2.35 Å and 3 Zn at 2.37 to 2.41 Å, and one Se atom has moved 1.7 Å away from it. At a charge of 0, with one unpaired electron and 63% of the atoms' spin on one As and one Se, it has 1 Se at 2.31 Å and 3 Zn at 2.40 to 2.74 Å, and one Se atom has moved 1.5 Å away from it. At a charge of +1, it has 1 Zn at 2.33 Å and 2 Se at 2.43 Å, and one Zn atom has moved 1.1 Å away from it. At a charge of +3, it has 3 Se at 2.40 to 2.49 Å, and one Mg atom has moved 2.1 Å away from it.", "The defect's own relaxation in HSE06 gained 0.02 eV at +3, 0.02 eV at +2, 0.02 eV at +1, 0.03 eV at 0, 0.01 eV at −1 and 0.02 eV at −3.", "At a charge of 0 the defect can capture a hole from the valence-band top, which frees 1.53 eV. The atoms then rearrange, by 23.7 amu^½ Å in mass-weighted distance, and give 0.98 eV to phonons, so the emission peaks at 0.55 eV. Of that relaxation, 0.07 eV is the correction for the cell's size, mostly for the ions' polarisation beyond it. The motion and its forces are only those within the cell. An atom moves by 1.5 Å or more, even to the nearest copy of the final structure. Any error in HSE06's gap passes into these energies. So this capture's relaxation probably includes a step from one well to another, which one pair of parabolas doesn't describe, and no phonon energy, Huang–Rhys factor, barrier or width is given. This hybrid's light, as it's calculated here, wasn't checked against measurement.", "The search stops at a charge of +3, though the defect may have more electrons to lose. So a level may be missing where the Fermi level is low.", "The charge 0 is stable by only 0.10 eV, which is within this method's error, so it may not be stable at all. HSE06 often makes so wide a gap too narrow, by a few tenths of an eV or, in the widest, by over 2 eV, so levels may lie further from one edge or both than is given, and one just inside the true gap may be missed."], "on DD-RSH-CAM": ["Our DFT code then relaxed the perfect cell and six of the defect's structures in DD-RSH-CAM, on the same lattice. The perfect cell's atoms moved by up to 0.01 Å, which gained 0.02 eV, and the defect's structures were given the same moves beforehand. The valence-band top and the gap of 3.20 eV are DD-RSH-CAM's by our DFT code for the crystal's own cell, whose atoms were relaxed likewise, but on a k-mesh and with its symmetry kept. That hardly changed the gap. DD-RSH-CAM's share of exact exchange falls from 100% at short range to 16% at long range, which is the inverse of the crystal's electronic permittivity, and is half way between at 0.4 Å.", "At each structure's end our DFT code searched for a lower electronic state, with the net spin free. The atoms were held in that search, so it can miss a state that is lower only once they have moved. For the states that count it found none more than 0.03 eV lower.", "With r²SCAN, VASP also relaxed the states that are stable or nearly so in a larger supercell, of 128 atoms whose images lie 16.1 Å apart, and corrected them likewise. That changed their energies by +0.14 eV at +3, +0.08 eV at +2, +0.06 eV at +1, +0.06 eV at 0 and +0.27 eV at −1. DD-RSH-CAM wasn't run in that cell, and its energies at those charges are given the same changes. A still larger cell might move a level by up to as much again, either way. Any other charge takes the change of the nearest one that was repeated.", "As the Fermi level rises through the gap, the defect's charge goes from +3 to +1, then 0, then −1. (+3/+1) lies 0.86 eV above the valence-band top and 2.34 eV below the conduction-band bottom. It takes more than one electron at once (negative U), and there the charge +2 lies 0.24 eV higher. (+1/0) lies 1.89 eV above the valence-band top and 1.31 eV below the conduction-band bottom. (0/−1) lies 2.09 eV above the valence-band top and 1.11 eV below the conduction-band bottom.", "Counting from the valence-band top, the study from r²SCAN's energies, in HSE06's gap of 2.5 eV, has (+3/+1) at 0.42 eV; (+1/0) at 1.42 eV; (0/−1) at 1.74 eV. That puts (+3/+1) 2.08 eV, (+1/0) 1.08 eV and (0/−1) 0.75 eV below HSE06's conduction-band bottom.", "At a charge of −1, it has 1 Se at 2.35 Å and 3 Zn at 2.38 to 2.42 Å, and one Se atom has moved 1.7 Å away from it. At a charge of 0, with one unpaired electron and 47% of the atoms' spin on one As, it has 1 Se at 2.31 Å and 3 Zn at 2.41 to 2.76 Å, and one Se atom has moved 1.5 Å away from it. At a charge of +1, it has 1 Zn at 2.35 Å and 2 Se at 2.42 Å, and one Zn atom has moved 1.2 Å away from it. At a charge of +3, it has 3 Se at 2.38 to 2.47 Å, and one Mg atom has moved 2.2 Å away from it.", "The defect's own relaxation in DD-RSH-CAM gained 0.04 eV at +3, 0.04 eV at +2, 0.04 eV at +1, 0.04 eV at 0, 0.02 eV at −1 and 0.04 eV at −3.", "At a charge of 0 the defect can capture a hole from the valence-band top, which frees 1.89 eV. The atoms then rearrange, by 23.7 amu^½ Å in mass-weighted distance, and give 1.07 eV to phonons, so the emission peaks at 0.82 eV. Of that relaxation, 0.07 eV is the correction for the cell's size, mostly for the ions' polarisation beyond it. The motion and its forces are only those within the cell. An atom moves by 1.5 Å or more, even to the nearest copy of the final structure. Any error in DD-RSH-CAM's gap passes into these energies. So this capture's relaxation probably includes a step from one well to another, which one pair of parabolas doesn't describe, and no phonon energy, Huang–Rhys factor, barrier or width is given. This hybrid's light, as it's calculated here, wasn't checked against measurement.", "The search stops at a charge of +3, though the defect may have more electrons to lose. So a level may be missing where the Fermi level is low.", "The charge 0 is stable by only 0.10 eV, which is within this method's error, so it may not be stable at all."]}, "run_times": ["HSE06 single point, with a search for lower states, in our DFT code, 2 runs (64 to 65 atoms): 235 to 427 s each on 8 vCPUs (AMD EPYC, Intel Xeon).", "HSE06 relaxation, with a search for lower states, in our DFT code, 8 runs (64 to 65 atoms): 91 to 1,195 s each on 8 vCPUs (AMD EPYC, Intel Xeon).", "HSE06 band edges of the host in our DFT code (16 atoms): 20 s on 16 vCPUs (AMD EPYC).", "HSE06 relaxation of the host's own cell in our DFT code (16 atoms): 105 s on 8 vCPUs (Intel Xeon).", "HSE06 band edges of the host in our DFT code (16 atoms): 64 s on 8 vCPUs (AMD EPYC).", "DD-RSH-CAM single point, with a search for lower states, in our DFT code, 2 runs (64 to 65 atoms): 280 to 647 s each on 8 vCPUs (AMD EPYC, Intel Xeon).", "DD-RSH-CAM relaxation, with a search for lower states, in our DFT code, 8 runs (64 to 65 atoms): 210 to 1,472 s each on 8 vCPUs (AMD EPYC, Intel Xeon).", "DD-RSH-CAM band edges of the host in our DFT code (16 atoms): 48 s on 16 vCPUs (AMD EPYC).", "DD-RSH-CAM relaxation of the host's own cell in our DFT code (16 atoms): 224 s on 8 vCPUs (Intel Xeon).", "DD-RSH-CAM band edges of the host in our DFT code (16 atoms): 260 s on 8 vCPUs (Intel Xeon).", "HSE06 single point of a reference in our DFT code (2 atoms): 28 s on 8 vCPUs (AMD EPYC).", "r²SCAN single point, with a search for lower states, in our DFT code, 5 runs (64 to 65 atoms): 57 to 402 s each on 8 vCPUs (AMD EPYC, Intel Xeon).", "r²SCAN single point of a reference in our DFT code (2 atoms): 5 s on 8 vCPUs (AMD EPYC).", "G₀W₀ of the host in our DFT code (16 atoms): 23 s on 16 vCPUs (AMD EPYC).", "G₀W₀ of a doped supercell in our DFT code, 3 runs (65 atoms): 144 to 274 s each on 16 vCPUs (AMD EPYC, Intel Xeon)."]}